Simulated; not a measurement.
{"title": "Solution and diffusion of N in amorphous Ta₇₅Si₂₅", "host": "amorphous Ta₇₅Si₂₅", "guest": "N", "method": "Plane-wave PAW DFT in VASP 6.6.1, as means over periodic cells of 100 to 120 atoms that learned potentials quenched. The learned potential PET-MAD-S 1.6 mapped the guest's sites and hops. r²SCAN chose among them, and relaxed the lowest site and the highest saddle. PBEsol and RPBE are single points on those structures, scaled to their own volumes of the host, and may themselves prefer others. The searches, relaxations and vibrations used 400 eV, the k-point (¼, ¼, ¼), Gaussian smearing of 0.15 eV and, for most elements, cheaper PAW files. The final single points used 500 eV, a shifted 2×2×2 mesh and smearing of 0.1 eV, extrapolated to none, with the files N_GW_new, Si, Ta_pv. Atoms were moved without spin. r²SCAN's final run was repeated from starting moments for the glass alone, and for another structure if that or a rough test of its own gained over 0.01 eV. The lower counts, and the other methods have no spin. r²SCAN favours moments, so a few μB in a cell needn't mean that the real glass is magnetic. The potential's own forces on the glass alone were subtracted from it, and we added weak springs against the glass's rearrangements, which it puts too low. Sites and tops were ranked by DFT's single points, less the potential's estimate of their further relaxation, and it also chose the steps of DFT's relaxations. The highest saddle was converged on DFT's forces, has a negative curvature along its mode, and was relaxed to both sides. The energies of the other sites and tops are r²SCAN's single points at structures that the potential relaxed, and so are too high, and can lie over the converged saddle. The chain's neighbours and jumps are all the potential's, and its sample of places is spread evenly over the potential's ranking.", "lab_check": "This sort of case hasn't been checked against measurements. For H in metallic glasses, the same calculation mostly gave barriers that were too high, by 30 to 80%, and too low a D.", "known_errors": "Six cells with H, O or F were repeated in r²SCAN in four ways: on a 3×3×3 mesh, at 600 eV with more exact PAW files, relaxed on the final settings, and in a second program (our DFT code). The activation energy of diffusion moved by at most 0.08 eV or 6%, and the solution energy by at most 0.03 eV or 14% for H, and 0.11 eV or 3% for O and F. The search can err by more. A harder map, from another seed, changed neither energy in three cells with H. In six with O or F it left the solution energy alone, and changed the activation energy by −7 to +3%, or once by −13% through a fall of the glass's own. In three with Cl it moved the solution energy by −0.9 to +0.2 eV (up to 70%), and the activation energy by −8 to +39%. Relaxing four more sites in DFT gave a lower total energy in 2 of 12 cells with O or F, by 8 and 24% of the activation energy, perhaps through falls of the glass's own. No other guest had these tests. They came before a further search, with the guest in each host atom's place, which a cell names if it had it. Between the cells of one glass, the activation energy of diffusion has a standard deviation of about 15%. The solution energy's is 0.06 eV for H in alloys and 0.2 eV in nitrides and carbides (of a typical 0.4 eV), 0.2 to 0.3 eV for N, O and F (about 10%), 0.3 to 0.4 eV for B, C and Cl (35 to 50%), and 0.2, 0.45 and 0.7 eV for He, S and Ar (about 20%). Br's is 0.7 eV, as large as its typical value. A smaller difference between two hosts may be chance.", "the_host": {"cells": "3 periodic cells with no surface, chosen from four or five for a low energy and no strong Bragg peak, though so small a cell can be partly ordered or demixed. Learned potentials quenched them from the melt (NEP89, under 1 GPa, at about 4 and 60 K/ps). The learned PET-MAD-S 1.6 annealed each briefly and kept whichever of 770 or more local disturbances, swaps of unlike atoms among them, lowered it, and r²SCAN relaxed it to about zero stress, in our DFT code, which also gave its density and modulus. Such a glass can still settle further, and a deposited film can be more porous, less pure or crystalline.", "atoms_in_a_cell": {"Si": 25, "Ta": 75}, "density_g_cm3": 13.92, "rough_bulk_modulus_GPa": 210.0}, "definitions": "The guest is one added, neutral atom in a cell of fixed size. No atom is taken out, so a slow reaction with the film could end lower. Its solution energy is that of the lowest site found, over the glass and one atom's share of N₂ gas, in the same method. The activation energy of permeation is that of the highest saddle on the lowest chain of hops found that repeats without end, in whichever direction is easiest, from the same zero, and can be negative. That of diffusion is the difference of the two. Both are for a dilute guest that has found the lowest site, with no pores, surfaces or other guests, and none of the three includes vibrations. A chain restores the glass once in each period, so any easier way that leaves it changed, as by trading places with its atoms, is missed. Sites at which the potential shows that the glass has had a fall of its own aren't used. Where DFT still finds that the glass's moves at the site or the saddle lower it without the guest, that energy counts from the lower glass. The guest's own damage can hide such a fall, and none is taken out of the total energies of the chain and the other places. Vibrations are the guest's own, harmonic, with the host held, and at the saddle the two highest count. All three can be real there, since the unstable mode also moves the host. A zero-point term is to be added to its energy. D can be off by several orders of magnitude, and by most when cold. It's the chain's mean squared jump times the quantum harmonic rate from the lowest site over the highest saddle, with no tunnelling, no other sites filled and no other saddles. Its mean over the cells is geometric. A partial volume comes from the rise in pressure and the host's rough bulk modulus, and so does the estimated change at a relaxed volume, which isn't included in any value. Neighbours are at most 15% farther than the nearest atom, or 28% once each distance is divided by the sum of the two covalent radii. atoms_near gives the x, y and z from the guest, in Å, of the atoms within 3.4 Å. Charges are Bader's.", "means_over_the_cells": {"solution_energy_eV": {"r²SCAN": -3.04, "PBEsol": -3.19, "RPBE": -2.39}, "activation_energy_of_permeation_eV": {"r²SCAN": -0.48, "PBEsol": -0.62, "RPBE": -0.04}, "activation_energy_of_diffusion_eV": {"r²SCAN": 2.56, "PBEsol": 2.57, "RPBE": 2.35}, "zero-point_terms_eV": {"r²SCAN": {"solution_energy": 0.02, "activation_energy_of_permeation": 0.0, "activation_energy_of_diffusion": -0.03}}, "log10_of_D_in_m²_per_s": {"25 °C": {"r²SCAN": -49.7, "PBEsol": -49.8, "RPBE": -46.1, "spread": 3.6}, "100 °C": {"r²SCAN": -41.0, "PBEsol": -41.1, "RPBE": -38.2, "spread": 2.9}, "400 °C": {"r²SCAN": -25.6, "PBEsol": -25.6, "RPBE": -24.0, "spread": 1.6}}, "log10_of_the_ideal_gas's_pressure_in_bar_that_half_fills_the_lowest_site": {"25 °C": {"r²SCAN": -93.9, "PBEsol": -98.8, "RPBE": -71.7, "spread": 27.1}, "100 °C": {"r²SCAN": -73.2, "PBEsol": -77.1, "RPBE": -55.4, "spread": 21.6}, "400 °C": {"r²SCAN": -36.5, "PBEsol": -38.7, "RPBE": -26.7, "spread": 12.0}}}, "methods_agree_on_the_sign_of": {"solution_energy": true, "activation_energy_of_permeation": true}, "methods'_spread_as_a_%_of_the_activation_energy_of_diffusion": 8, "by_cell": {"cell 1": {"search": "On the potential, 220 starts, 100 shakes of the lower sites and 350 rough paths gave sites at 175 places over 1 Å apart, and 21 saddles. In its further search for the lowest site, 500 starts had the guest in a host atom's place, and that atom in a hole beside it.", "solution_energy_eV": {"r²SCAN": -2.85, "PBEsol": -2.98, "RPBE": -2.23}, "activation_energy_of_permeation_eV": {"r²SCAN": -0.2, "PBEsol": -0.34, "RPBE": 0.19}, "activation_energy_of_diffusion_eV": {"r²SCAN": 2.66, "PBEsol": 2.64, "RPBE": 2.43}, "r²SCAN": {"lowest_site": {"neighbours_Å": "Ta 2.09, Ta 2.11, Ta 2.17, Ta 2.18, Ta 2.26, Ta 2.26", "charge_e": -1.74, "cell's_moment_μB": {"with_the_guest": 0.0, "glass_alone": 0.0}, "wavenumbers_per_cm": "456, 561, 653", "partial_volume_Å³": 4.6, "estimated_change_at_a_relaxed_volume_eV": -0.03, "host's_largest_move_Å": "Ta 0.44", "without_the_guest": "the glass relaxes back", "atoms_near": "Ta 0.99 -0.43 -1.79; Ta -0.80 0.35 1.92; Ta 0.85 1.98 0.30; Ta -1.56 -1.52 -0.01; Ta -1.69 1.05 -1.06; Ta 1.31 -1.61 0.90; Si 0.39 -2.93 -1.15; Ta 3.25 0.87 -0.15"}, "highest_saddle": {"neighbours_Å": "Ta 1.93, Ta 1.95, Ta 2.03, Ta 2.38", "charge_e": -1.55, "cell's_moment_μB": {"with_the_guest": 0.0, "glass_alone": 0.0}, "wavenumbers_per_cm": "98, 498, 848", "partial_volume_Å³": 9.6, "estimated_change_at_a_relaxed_volume_eV": -0.07, "host's_largest_move_Å": "Ta 0.45", "without_the_guest": "the glass relaxes back", "atoms_near": "Ta 1.46 -1.17 0.46; Ta -0.84 1.69 -0.51; Ta -1.57 -0.89 0.93; Ta 0.13 -1.00 -2.15; Ta 0.65 1.75 2.10; Si 0.91 1.54 -2.40; Si -0.43 -2.98 -0.47; Ta 2.30 2.28 -0.29; Si -2.22 1.88 1.74"}, "total_energies_over_the_lowest_site's_on_the_searches'_settings_eV": {"an_even_sample_of_the_places": [["6 Ta", 0.79], ["4 Ta", 1.35], ["5 Ta", 1.41], ["5 Ta", 1.91], ["5 Ta", 2.14], ["5 Ta", 2.02], ["1 Si, 5 Ta", 2.32], ["1 Si, 4 Ta", 2.48], ["1 Si, 4 Ta", 2.82], ["1 Si, 4 Ta", 3.34]], "one_period_of_the_chain": [{"from": "1 Si, 5 Ta", "site_eV": 1.26, "jump_Å": 2.5, "through": "4 Ta", "converged_saddle_eV": 2.57}, {"from": "5 Ta", "site_eV": 0.89, "jump_Å": 1.4, "through": "4 Ta", "top_eV": 1.41}, {"from": "6 Ta", "site_eV": 1.18, "jump_Å": 1.0, "through": "5 Ta", "top_eV": 1.18}, {"from": "6 Ta", "site_eV": 0.59, "jump_Å": 1.4, "through": "4 Ta", "top_eV": 1.66}, {"from": "5 Ta", "site_eV": 1.07, "jump_Å": 1.4, "through": "1 Si, 5 Ta", "top_eV": 2.07}, {"from": "1 Si, 4 Ta", "site_eV": 1.82, "jump_Å": 1.1, "through": "1 Si, 4 Ta", "top_eV": 1.77}, {"from": "1 Si, 5 Ta", "site_eV": 1.2, "jump_Å": 2.8, "through": "1 Si, 4 Ta", "top_eV": 2.41}, {"from": "6 Ta", "site_eV": 1.02, "jump_Å": 1.2, "through": "5 Ta", "top_eV": 1.4}, {"from": "5 Ta", "site_eV": 1.17, "jump_Å": 1.4, "through": "5 Ta", "top_eV": 1.96}, {"from": "6 Ta", "site_eV": 1.46, "jump_Å": 1.6, "through": "5 Ta", "top_eV": 1.62}, {"from": "6 Ta", "site_eV": 0.41, "jump_Å": 1.3, "through": "5 Ta", "top_eV": 1.26}]}}}, "cell 2": {"search": "On the potential, 220 starts, 100 shakes of the lower sites and 261 rough paths gave sites at 175 places over 1 Å apart, and 29 saddles. No saddles were found to join 3 of the paths that were refined, which count by their highest points. In its further search for the lowest site, 500 starts had the guest in a host atom's place, and that atom in a hole beside it.", "solution_energy_eV": {"r²SCAN": -3.18, "PBEsol": -3.36, "RPBE": -2.51}, "activation_energy_of_permeation_eV": {"PBEsol": -0.69, "RPBE": -0.01}, "activation_energy_of_diffusion_eV": {"r²SCAN": 2.67, "PBEsol": 2.67, "RPBE": 2.5}, "r²SCAN": {"lowest_site": {"neighbours_Å": "Ta 2.12, Ta 2.13, Ta 2.16, Ta 2.17, Ta 2.25, Ta 2.38", "charge_e": -1.74, "cell's_moment_μB": {"with_the_guest": 0.0, "glass_alone": 0.0}, "wavenumbers_per_cm": "406, 546, 611", "partial_volume_Å³": 2.2, "estimated_change_at_a_relaxed_volume_eV": -0.01, "host's_largest_move_Å": "Si 1.74", "without_the_guest": "the glass relaxes to another state, at -0.22 eV on the searches' settings", "atoms_near": "Ta 1.24 -0.72 -1.56; Ta -1.44 0.29 1.54; Ta 0.97 -1.36 1.37; Ta -0.70 1.51 -1.39; Ta 1.44 1.64 0.53; Ta -1.93 -1.02 -0.95; Ta -0.28 -3.19 -1.14"}, "highest_saddle": {"neighbours_Å": "Si 1.82, Ta 2.12, Ta 2.14, Ta 2.36, Ta 2.44, Ta 2.65", "charge_e": -1.88, "cell's_moment_μB": {"with_the_guest": 0.0, "glass_alone": 0.0}, "wavenumbers_per_cm": "103, 380, 627", "partial_volume_Å³": 4.3, "estimated_change_at_a_relaxed_volume_eV": -0.02, "host's_largest_move_Å": "Si 0.77", "without_the_guest": "the glass relaxes back", "atoms_near": "Si -0.70 -1.67 -0.17; Ta 0.03 1.81 1.10; Ta 1.32 0.90 -1.43; Ta 1.98 -0.95 0.86; Ta -2.38 0.48 0.13; Ta -0.08 -0.63 2.57; Ta -1.02 -0.72 -2.48; Ta -1.22 2.68 -1.63"}, "total_energies_over_the_lowest_site's_on_the_searches'_settings_eV": {"an_even_sample_of_the_places": [["6 Ta", 1.05], ["5 Ta", 1.75], ["1 Si, 5 Ta", 1.96], ["1 Si, 5 Ta", 2.4], ["5 Ta", 2.39], ["4 Ta", 2.76], ["1 Si, 4 Ta", 2.91], ["1 Si, 4 Ta", 3.07], ["1 Si, 4 Ta", 3.28], ["1 Si, 5 Ta", 4.3]], "one_period_of_the_chain": [{"from": "1 Si, 5 Ta", "site_eV": 1.86, "jump_Å": 2.7, "through": "1 Si, 5 Ta", "converged_saddle_eV": 2.82}, {"from": "6 Ta", "site_eV": 1.63, "jump_Å": 1.6, "through": "5 Ta", "top_eV": 2.45}, {"from": "5 Ta", "site_eV": 2.05, "jump_Å": 0.7, "through": "5 Ta", "top_eV": 2.08}, {"from": "5 Ta", "site_eV": 1.74, "jump_Å": 2.7, "through": "4 Ta", "top_eV": 2.63}, {"from": "5 Ta", "site_eV": 1.88, "jump_Å": 1.8, "through": "1 Si, 4 Ta", "top_eV": 2.79}, {"from": "1 Si, 5 Ta", "site_eV": 2.16, "jump_Å": 1.6, "through": "4 Ta", "top_eV": 2.62}, {"from": "5 Ta", "site_eV": 1.68, "jump_Å": 1.8, "through": "4 Ta", "top_eV": 2.55}, {"from": "6 Ta", "site_eV": 0.79, "jump_Å": 3.0, "through": "5 Ta", "rough_path's_top_eV": 2.17}, {"from": "6 Ta", "site_eV": 0.29, "jump_Å": 2.0, "through": "4 Ta", "top_eV": 2.21}, {"from": "5 Ta", "site_eV": 1.9, "jump_Å": 0.6, "saddle": "none on the potential"}, {"from": "6 Ta", "site_eV": 1.69, "jump_Å": 0.9, "saddle": "none on the potential"}, {"from": "6 Ta", "site_eV": 1.67, "jump_Å": 0.2, "through": "6 Ta", "top_eV": 1.95}, {"from": "6 Ta", "site_eV": 1.61, "jump_Å": 1.7, "through": "5 Ta", "top_eV": 2.08}, {"from": "6 Ta", "site_eV": 1.34, "jump_Å": 1.0, "saddle": "none on the potential"}, {"from": "6 Ta", "site_eV": 1.85, "jump_Å": 1.5, "through": "4 Ta", "top_eV": 1.97}, {"from": "6 Ta", "site_eV": 1.16, "jump_Å": 1.5, "through": "4 Ta", "top_eV": 2.17}]}}}, "cell 3": {"search": "On the potential, 220 starts, 100 shakes of the lower sites and 313 rough paths gave sites at 177 places over 1 Å apart, and 38 saddles. No saddles were found to join 3 of the paths that were refined, which count by their highest points. In its further search for the lowest site, 500 starts had the guest in a host atom's place, and that atom in a hole beside it.", "solution_energy_eV": {"r²SCAN": -3.1, "PBEsol": -3.23, "RPBE": -2.42}, "activation_energy_of_permeation_eV": {"r²SCAN": -0.74, "PBEsol": -0.84, "RPBE": -0.29}, "activation_energy_of_diffusion_eV": {"r²SCAN": 2.36, "PBEsol": 2.4, "RPBE": 2.13}, "r²SCAN": {"lowest_site": {"neighbours_Å": "Ta 2.11, Ta 2.14, Ta 2.15, Ta 2.18, Ta 2.22, Ta 2.32", "charge_e": -1.77, "cell's_moment_μB": {"with_the_guest": 0.0, "glass_alone": 0.0}, "wavenumbers_per_cm": "457, 542, 604", "partial_volume_Å³": 2.9, "estimated_change_at_a_relaxed_volume_eV": -0.01, "host's_largest_move_Å": "Ta 0.21", "without_the_guest": "the glass relaxes back", "atoms_near": "Ta 1.06 0.35 1.79; Ta -1.16 0.00 -1.80; Ta -0.15 -2.14 0.18; Ta 0.07 2.13 -0.45; Ta -1.71 0.21 1.39; Ta 2.01 -0.72 -0.89; Si 1.16 0.66 -2.89"}, "highest_saddle": {"neighbours_Å": "Ta 1.96, Ta 1.97, Ta 2.05, Ta 2.08", "charge_e": -1.62, "cell's_moment_μB": {"with_the_guest": 0.0, "glass_alone": 0.0}, "wavenumbers_per_cm": "273, 465, 749", "partial_volume_Å³": 9.7, "estimated_change_at_a_relaxed_volume_eV": -0.07, "host's_largest_move_Å": "Ta 0.38", "without_the_guest": "the glass relaxes back", "atoms_near": "Ta -0.22 -1.43 -1.32; Ta 1.04 1.61 0.43; Ta 0.38 -1.09 1.69; Ta -1.83 0.99 0.06; Ta 2.05 0.01 -2.22; Ta 2.92 -0.77 0.50; Ta -1.04 0.92 3.07"}, "total_energies_over_the_lowest_site's_on_the_searches'_settings_eV": {"an_even_sample_of_the_places": [["6 Ta", 0.81], ["5 Ta", 1.58], ["5 Ta", 1.54], ["1 Si, 5 Ta", 1.76], ["6 Ta", 2.03], ["1 Si, 4 Ta", 2.48], ["1 Si, 5 Ta", 2.61], ["2 Si, 4 Ta", 2.88], ["1 Si, 4 Ta", 2.65], ["1 Si, 4 Ta", 3.39]], "one_period_of_the_chain": [{"from": "6 Ta", "site_eV": 0.57, "jump_Å": 2.8, "through": "4 Ta", "converged_saddle_eV": 2.35}, {"from": "6 Ta", "site_eV": 0.88, "jump_Å": 2.4, "through": "5 Ta", "top_eV": 2.19}, {"from": "6 Ta", "site_eV": 0.09, "jump_Å": 1.5, "through": "4 Ta", "top_eV": 1.93}, {"from": "5 Ta", "site_eV": 1.78, "jump_Å": 1.1, "through": "4 Ta", "top_eV": 1.87}, {"from": "5 Ta", "site_eV": 1.62, "jump_Å": 1.2, "through": "4 Ta", "top_eV": 2.19}, {"from": "5 Ta", "site_eV": 1.87, "jump_Å": 1.2, "through": "6 Ta", "top_eV": 2.19}, {"from": "5 Ta", "site_eV": 1.49, "jump_Å": 1.0, "through": "4 Ta", "top_eV": 1.98}, {"from": "4 Ta", "site_eV": 1.92, "jump_Å": 0.4, "through": "4 Ta", "top_eV": 1.86}, {"from": "6 Ta", "site_eV": 1.75, "jump_Å": 1.3, "through": "4 Ta", "top_eV": 2.16}, {"from": "5 Ta", "site_eV": 1.68, "jump_Å": 1.1, "saddle": "none on the potential"}, {"from": "6 Ta", "site_eV": 0.95, "jump_Å": 1.8, "through": "4 Ta", "top_eV": 1.64}, {"from": "6 Ta", "site_eV": 0.49, "jump_Å": 1.6, "through": "5 Ta", "top_eV": 1.63}, {"from": "6 Ta", "site_eV": 0.59, "jump_Å": 1.5, "through": "4 Ta", "top_eV": 1.77}, {"from": "5 Ta", "site_eV": 1.25, "jump_Å": 1.6, "through": "5 Ta", "top_eV": 2.21}, {"from": "1 Si, 5 Ta", "site_eV": 1.04, "jump_Å": 1.4, "through": "5 Ta", "top_eV": 2.32}, {"from": "6 Ta", "site_eV": 1.56, "jump_Å": 1.6, "through": "5 Ta", "top_eV": 2.01}]}}}}, "doubts": ["Some of these results are doubtful; see the notes after them."], "notes_on_the_results": {"doubts": ["In cell 2, some or all of the glass's moves at the lowest site lead, without the guest, to a state 0.19 eV lower in r²SCAN. That energy counts from the lower glass, and the values that rest on it are unsure by as much.", "In cell 2, at the lowest site one of the host's Si atoms has moved 1.7 Å, to another place. The search can miss lower sites of that sort, and the way to this one wasn't calculated."]}, "run_times": ["r²SCAN relaxation of the glass alone, in VASP, 3 runs (100 atoms): 234 to 419 s each on 16 vCPUs (Intel Xeon).", "a map of the guest's sites and hops on the learned potential PET-MAD-S 1.6, 3 runs (101 atoms): 2,066 to 2,416 s each on 32 vCPUs (Intel Xeon).", "r²SCAN single points, relaxations and vibrations at the guest's sites, in VASP, 3 runs (101 atoms): 1,236 to 5,138 s each on 32 vCPUs (AMD EPYC, Intel Xeon).", "final r²SCAN single point without spin, in VASP, 10 runs (100 to 101 atoms): 833 to 2,886 s each on 32 vCPUs (AMD EPYC, Intel Xeon).", "final r²SCAN single point with spin, in VASP, 3 runs (100 atoms): 2,606 to 2,948 s each on 32 vCPUs (AMD EPYC, Intel Xeon).", "r²SCAN single points with and without spin, in VASP, 7 runs (100 to 101 atoms): 402 to 699 s each on 16 vCPUs (AMD EPYC, Intel Xeon).", "final PBEsol single point without spin, in VASP, 10 runs (100 to 101 atoms): 346 to 521 s each on 32 vCPUs (AMD EPYC, Intel Xeon).", "final RPBE single point without spin, in VASP, 10 runs (100 to 101 atoms): 298 to 591 s each on 32 vCPUs (AMD EPYC, Intel Xeon).", "r²SCAN relaxation of the glass with its guest taken out, in VASP, 10 runs (100 atoms): 410 to 738 s each on 16 vCPUs (AMD EPYC).", "r²SCAN single points, saddles and vibrations along the guest's chains of hops, in VASP, 3 runs (101 atoms): 4,874 to 8,089 s each on 32 vCPUs (AMD EPYC).", "the guest in the host's atoms' places, on the learned potential PET-MAD-S 1.6, 3 runs (101 atoms): 553 to 728 s each on 32 vCPUs (AMD EPYC, Intel Xeon).", "r²SCAN single points of the guest's gas or crystal, in VASP (2 atoms): 238 s on 16 vCPUs (Intel Xeon).", "PBEsol single points of the guest's gas or crystal, in VASP (2 atoms): 214 s on 16 vCPUs (AMD EPYC).", "RPBE single points of the guest's gas or crystal, in VASP (2 atoms): 328 s on 16 vCPUs (AMD EPYC)."]}